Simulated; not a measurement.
{"formula": "Ac(HF)(BF4)2F", "space_group": "P2_1/m", "property": "band gap under pressure", "method": {"name": "r²SCAN, from cells of slightly less and more volume with the shape and atoms relaxed, at 0 K", "program": "dft", "known_error": "In our tests of r²SCAN on nine mostly stiff crystals without moments, the gap's dE/d ln V was on average 1.0 eV from the measured one and its dE/dP 7 meV per GPa, though a soft crystal's error per GPa can be many times that."}, "notes": ["The slopes leave out spin–orbit coupling, which can change them.", "The remaining notes are on the crystal's structure and ground state.", "The gap of a halide in r²SCAN is typically 25 to 35% too narrow, by our tests."], "values": {"gap_slope_with_pressure_meV_per_GPa": 79.7, "gap_slope_with_log_volume_eV": -2.43, "least_direct_gap_slope_with_log_volume_eV": -2.42, "hydrostatic_bulk_modulus_GPa": 30.5}, "structure": {"cell": {"a": 7.436, "b": 6.179, "c": 8.927, "beta": 112.6}, "sites": [["Ac", "2e", 0.2385, 0.25, 0.1603], ["B", "2e", 0.4226, 0.25, 0.8088], ["B", "2e", 0.7403, 0.25, 0.5488], ["H", "2e", 0.9474, 0.25, 0.3734], ["F", "2a", 0, 0, 0], ["F", "2e", 0.2868, 0.25, 0.8847], ["F", "2e", 0.3326, 0.25, 0.6444], ["F", "2e", 0.5872, 0.25, 0.3964], ["F", "2e", 0.9183, 0.25, 0.5302], ["F", "2e", 0.9589, 0.25, 0.2697], ["F", "4f", 0.2723, 0.5653, 0.3647], ["F", "4f", 0.4569, 0.5652, 0.1356]], "relaxed_in": "r²SCAN", "starting_structure": "a guess, made by putting other elements into another crystal's structure, and relaxing or resizing it with learned potentials"}, "ground_state": {"method": "r²SCAN", "program": "dft", "energy_above_hull_meV_per_atom": 0, "band_gap_eV": 8.71, "band_gap_with_spin_orbit_eV": 8.69, "magnetic_order": "none"}, "notes_on_the_results": {"notes": ["With 2% less and more volume (steps of 0.02 in ln V), and the shape and atoms relaxed, the pressure changes by +0.64 and −0.58 GPa, which is a bulk modulus of 30.5 GPa. Each 1% of volume changes a by 0.47%, b by 0.11% and c by 0.42%, and the angles too.", "The r²SCAN gap changes by +48 meV when squeezed and by −49 meV when stretched, so dE/d ln V is −2.43 eV and dE/dP is 79.7 meV per GPa.", "The least direct gap changes by +49 meV when squeezed and by −48 meV when stretched, so its dE/d ln V is −2.42 eV and its dE/dP is 79.6 meV per GPa."]}, "run_times": {"this_property": ["r²SCAN relaxation in a fixed cell, 7 runs (28 atoms, 96 k-points): from 33 s (3 steps) to 1.9 min (4 steps) on 16 vCPUs (AMD EPYC), summing to 7.9 min.", "r²SCAN single point with band energies, 3 runs (28 atoms, bands at 49 k-points): from 11 s to 16 s (both of those: 24 k-points) on 16 vCPUs, summing to 39 s.", "Together these used 2.3 vCPU-hours."]}}